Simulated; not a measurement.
{"formula": "K2Ti6O13", "space_group": "C2/m", "property": "relaxed structure and formation energy", "method": {"name": "r²SCAN", "program": "dft", "known_error": "On oxides and halides in our tests, it missed measured formation enthalpies by 0.07 eV per atom and volumes by 1% on average. Its competing phases and elements may have used one too. Put on one zero, their energies agreed within 0.13 meV per atom in nine of ten, but about one magnetic run in fifty ended in another state."}, "notes": ["A learned potential took the relaxation's first steps, and DFT finished it. No distortion of lower symmetry was looked for, except any that an order of spins or orbitals brings, so the crystal may be unstable against one.", "The hull is built from a list of measured and predicted phases of these elements, in the same method. Most of those were relaxed by a learned potential and then loosely by DFT, which in a few left the potential's cell as it was.", "In our tests the cohesive energies of 22 transition metals missed by 0.4 eV per atom on average, and a compound carries its elements' errors in proportion.", "A label such as Ti1 counts that element's sites, in the structure's order.", "The formation energy is relative to bcc K, ω-Ti (lower in r²SCAN than its usual form) and O₂ molecules.", "Our list of phases has no other structure of this formula, so none was compared.", "In a wide-gap oxide of Ti, V, Nb, Ta, Mo or W, the gap in r²SCAN is typically 0 to 15% below the measured edge of absorption, by our tests."], "values": {"formation_energy_eV_per_atom": -3.199, "energy_above_hull_meV_per_atom": 0, "cohesive_energy_eV_per_atom": 6.38, "band_gap_eV": 3.29, "gap_is_direct": false, "least_direct_gap_eV": 3.37, "density_g_per_cm3": 3.57, "volume_Å3_per_atom": 12.69, "magnetic_order": "none", "dimensions_of_bonding": 3, "is_polar": false, "nearest_neighbours_Å": {"Ti–O": 1.76, "K–O": 2.68}, "neighbours": {"K": "8 O at 2.68 to 3.10 Å [3 more O at 3.35 to 3.36 Å]", "Ti1, Ti2 and Ti3": "6 O at 1.76 to 2.27 Å [TiO₆ octahedron, uneven bonds, angles 77 to 109°]", "O1": "2 Ti at 1.86 Å (180° apart) and 4 K at 3.10 Å", "O2 and O3": "2 Ti at 1.80 to 1.96 Å (111° apart) and 2 K at 2.68 to 2.78 Å", "O4": "2 Ti at 1.76 and 1.96 Å (170° apart) and 2 K at 2.90 Å", "O5 and O6": "4 Ti at 1.96 to 2.27 Å", "O7": "3 Ti (2 at 1.94 and 1 at 2.06 Å)"}, "shortest_distances_of_other_pairs_Å": {"Ti–Ti": 3.08, "K–Ti": 3.45, "K–K": 3.79}, "lowest_mixture_of_other_formulas": [{"formula": "K2Ti8O17", "space_group": "C2/m", "share_of_atoms": 0.643, "formation_energy_eV_per_atom": -3.213, "structure_is_from": "the Materials Project"}, {"formula": "K2Ti4O9", "space_group": "C2/m", "share_of_atoms": 0.357, "formation_energy_eV_per_atom": -3.116, "structure_is_from": "the Materials Project"}], "energy_above_that_mixture_meV_per_atom": -21}, "measured": ["Measured at an unlisted temperature: a = 15.582 Å, b = 3.820 Å, c = 9.112 Å and β = 99.76° (Cid-Dresdner and Buerger, Zeitschrift für Kristallographie 117, 411, 1962; COD 9008090). The relaxed volume is 0.3% smaller. In the measured cell, the relaxed fractional coordinates put every atom within 0.05 Å of its measured place.", "Measured: band gap 3.5 eV (powder).", "Measured: density 3.3 g/cm³ (single crystal, whisker).", "Measured: density 3.3 g/cm³ (single crystal, whiskers).", "Measured: volume 12.73 Å³/atom (diffraction)."], "structure": {"cell": {"a": 15.625, "b": 3.787, "c": 9.138, "beta": 99.81}, "sites": [["K", "4i", 0.4545, 0, 0.2448], ["Ti", "4i", 0.1146, 0, 0.0965], ["Ti", "4i", 0.1709, 0, 0.4376], ["Ti", "4i", 0.2319, 0, 0.7761], ["O", "2a", 0, 0, 0], ["O", "4i", 0.0779, 0, 0.2908], ["O", "4i", 0.1346, 0, 0.6159], ["O", "4i", 0.1669, 0, 0.9157], ["O", "4i", 0.2392, 0, 0.2406], ["O", "4i", 0.2965, 0, 0.5716], ["O", "4i", 0.3581, 0, 0.887]], "relaxed_in": "r²SCAN", "before_relaxation": {"source": "a measured one from the Crystallography Open Database", "space_group": "C2/m", "cell": {"a": 15.582, "b": 3.82, "c": 9.112, "beta": 99.76}, "sites": [["K", "4i", 0.454, 0, 0.2474], ["Ti", "4i", 0.1142, 0, 0.098], ["Ti", "4i", 0.1716, 0, 0.4386], ["Ti", "4i", 0.2325, 0, 0.7762], ["O", "2a", 0, 0, 0], ["O", "4i", 0.0764, 0, 0.291], ["O", "4i", 0.133, 0, 0.616], ["O", "4i", 0.1677, 0, 0.917], ["O", "4i", 0.237, 0, 0.237], ["O", "4i", 0.2964, 0, 0.572], ["O", "4i", 0.3591, 0, 0.891]]}}, "notes_on_the_results": {"notes": ["Through its 6 O, Ti1 shares edges with 3 Ti, and corners with 4 Ti (Ti–O–Ti 155 to 180°). Through its 6 O, Ti2 shares edges with 6 Ti, and corners with 2 Ti (Ti–O–Ti 149°). Through its 6 O, Ti3 shares edges with 5 Ti, and corners with 3 Ti (Ti–O–Ti 150 to 170°). That count leaves out K.", "The relaxed crystal is itself among the listed phases, one from the Materials Project, and the Materials Project or the COD lists a sample in its space group.", "No moments survive from a start with parallel spins.", "The band gap is indirect, from the zone-boundary point k = (0.5, 0.5, −0.5) to Γ. The least direct gap lies at the zone-boundary point k = (0.5, 0.5, 0). Here k is in the reciprocal axes of the conventional cell."]}, "run_times": {"relaxation_and_ground_state": ["r²SCAN single point (21 atoms, 36 k-points, spin-polarised): 17 s on 4 vCPUs (AMD EPYC).", "r²SCAN single point (21 atoms, 150 k-points): 10 s on 16 vCPUs (AMD EPYC).", "r²SCAN relaxation (21 atoms, 36 k-points, 6 steps): 9 s on 16 vCPUs (AMD EPYC).", "r²SCAN single point with band energies, 2 runs (21 atoms, 36 k-points): 7 s (bands at 46 k-points) and 10 s (bands at 89 k-points) on 16 vCPUs (AMD EPYC).", "Together these used 11 vCPU-minutes."]}}